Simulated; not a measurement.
{"formula": "Fe5Pt6Al", "space_group": "Cmmm", "property": "plasma frequency and Fermi velocity", "method": {"name": "r²SCAN", "program": "The DFT code and BoltzTraP2 26.3.1", "known_error": "In our tests on 28 metals, its plasma frequencies missed the measured ones by 13% in the median and were mostly too high, most of all in the magnets Fe and FeSn, at 1.7 and 2.6 times the measured."}, "notes": ["BoltzTraP2 interpolated the bands from 10413 irreducible k-points. The sums over the Fermi surface are at 300 K, without spin–orbit coupling. The plasma frequency is Drude's, unscreened. All electrons are taken to have one mean free path λ, which isn't calculated. Correlations that make electrons heavier are left out.", "These are the figures of the magnetic order that is given, and can change much with that order.", "The remaining notes are on the crystal's structure and ground state.", "r²SCAN puts the magnetic metals Cr, Fe and Co too low in energy beside many of their compounds, so one that has been made can seem unstable, most of all where that element is among its competing phases.", "r²SCAN can give a metal moments that are too large, or that the real one lacks, and can choose the wrong order."], "structure": {"cell": {"a": 3.899, "b": 11.724, "c": 7.337}, "sites": [["Fe", "2a", 0, 0, 0], ["Fe", "4i", 0, 0.3369, 0], ["Fe", "4j", 0, 0.3238, 0.5], ["Pt", "4l", 0, 0.5, 0.264], ["Pt", "8n", 0, 0.1667, 0.246], ["Al", "2d", 0, 0, 0.5]], "relaxed_in": "r²SCAN", "starting_structure": "a calculated one from the Alexandria database"}, "values": {"plasma_frequency_eV": 5.34, "rms_fermi_velocity_1e5_m_per_s": 5.33, "resistivity_times_mean_free_path_1e-16_ohm_m2": 12.2, "lowest_plasma_frequency_eV": 5.19, "highest_plasma_frequency_eV": 5.49, "resistivity_times_mean_free_path_along_best_axis_1e-16_ohm_m2": 10.9, "resistivity_times_mean_free_path_along_worst_axis_1e-16_ohm_m2": 14.4, "spin_polarisation_of_current_percent": 64}, "ground_state": {"method": "r²SCAN", "program": "dft", "energy_above_hull_meV_per_atom": 6, "magnetic_order": "ferromagnetic"}, "notes_on_the_results": {"notes": ["The plasma frequency is 5.49 eV along c, 5.32 along a and 5.19 along b, with a root mean square of 5.34.", "The resistivity times λ is 10.9 × 10⁻¹⁶ Ω m² along a, 11.9 along b and 14.4 along c, with a harmonic mean of 12.2.", "The mean plasma frequency is 4.83 eV for the majority spin and 2.26 eV for the minority spin, which add in squares. In these sums the two spins have 0.13 and 0.41 states per eV and atom, with root-mean-square velocities of 9.86 and 2.59 × 10⁵ m/s. With one relaxation time, the current's spin polarisation is 64%, in favour of the majority spin."]}, "run_times": {"this_property": ["r²SCAN single point with band energies, 55 runs (12 atoms, 540 k-points, spin-polarised): from 22 s (bands at 336 k-points) to 51 s (bands at 335 k-points) on 16 vCPUs (AMD EPYC), summing to 34 min.", "BoltzTraP2, band interpolation and Boltzmann transport, 4 runs (12 atoms, 15 bands): from 27 s (88 irreducible k-points) to 37 s (551 irreducible k-points) on 4 vCPUs (AMD EPYC), summing to 2.1 min.", "BoltzTraP2, band interpolation and Boltzmann transport, 2 runs (12 atoms): 97 s (15 bands, 3,678 irreducible k-points) and 7.7 min (16 bands, 10,413 irreducible k-points) on 32 vCPUs (AMD EPYC).", "Together these used 14 vCPU-hours."]}}